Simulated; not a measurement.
{"formula": "Ag8SiS6", "space_group": "Pna2_1", "property": "relaxed structure and ground state", "method": {"name": "RPBE", "program": "dft", "in_general": "The crystal is relaxed with density functional theory in a plane-wave PAW code, using RPBE, a GGA functional, with spin. DFT starts from a learned potential's guess (PET-MAD or PET-OMat) where that lies near the starting structure, and from the starting structure too where the guess goes far. A few collinear magnetic orders are tried wherever a moment survives, and the relaxation keeps the starting symmetry unless such an order lowers it. All this is at 0 K, for perfectly ordered crystals, without zero-point energy, spin–orbit coupling, a Hubbard U or long-range dispersion forces."}, "values": {"volume_Å3_per_atom": 21.97, "density_g_per_cm3": 5.46, "formation_energy_eV_per_atom": -0.185, "band_gap_eV": 0.84, "least_direct_gap_eV": 0.84, "magnetic_order": "none"}, "structure": {"cell": {"a": 15.417, "b": 7.794, "c": 10.97}, "sites": [["Ag", "4a", 0.0165, 0.0164, 0.017], ["Ag", "4a", 0.0659, 0.2436, 0.2336], ["Ag", "4a", 0.064, 0.5621, 0.9289], ["Ag", "4a", 0.0936, 0.6445, 0.5768], ["Ag", "4a", 0.1278, 0.2756, 0.7681], ["Ag", "4a", 0.2307, 1.0049, 1], ["Ag", "4a", 0.245, 0.8811, 0.622], ["Ag", "4a", 0.2391, 0.6108, 0.815], ["Si", "4a", 0.1215, 0.7464, 0.2494], ["S", "4a", 0.0093, 0.7356, 0.132], ["S", "4a", 0.1149, 0.7957, 0.7704], ["S", "4a", 0.1188, 0.5222, 0.3687], ["S", "4a", 0.124, 0.2611, 0.0031], ["S", "4a", 0.1208, 0.974, 0.3633], ["S", "4a", 0.2366, 0.7321, 0.1373]], "relaxed_in": "RPBE", "starting_structure": "a measured one from the Crystallography Open Database", "before_relaxation": {"space_group": "Pna2_1", "cell": {"a": 15.024, "b": 7.428, "c": 10.533}, "sites": [["Ag", "4a", 0.0158, 0.0078, 0], ["Ag", "4a", 0.0637, 0.2269, 0.2363], ["Ag", "4a", 0.0714, 0.5629, 0.9174], ["Ag", "4a", 0.0784, 0.5937, 0.5898], ["Ag", "4a", 0.1269, 0.2193, 0.7771], ["Ag", "4a", 0.2237, 0.9933, 0.9751], ["Ag", "4a", 0.2279, 0.8862, 0.5801], ["Ag", "4a", 0.2399, 0.6138, 0.7905], ["Si", "4a", 0.1235, 0.7294, 0.2498], ["S", "4a", 0.01, 0.7291, 0.1302], ["S", "4a", 0.114, 0.811, 0.7609], ["S", "4a", 0.1222, 0.4943, 0.3654], ["S", "4a", 0.1227, 0.2663, 0.0009], ["S", "4a", 0.1277, 0.9569, 0.3667], ["S", "4a", 0.2358, 0.7335, 0.1281]]}}, "measured": ["Measured at an unlisted temperature: a = 15.024 Å, b = 7.428 Å and c = 10.533 Å (Zeitschrift für Naturforschung B 32, 373, 1977; COD 7209375). The relaxed volume is 12.1% larger. In the measured cell, the relaxed fractional coordinates put the farthest atom 0.49 Å from its measured place. One Ag atom's 2 nearest Ag in the measured crystal lie at a mean of 3.09 Å, and in the relaxed one the same atoms lie at a mean of 3.49 Å. One Ag atom's 4 nearest S in the measured crystal lie at a mean of 2.65 Å, and in the relaxed one the same atoms lie at a mean of 2.88 Å. Either the calculation or the measurement may be at fault, since published coordinates are often much less sure than the cell."], "notes_on_the_results": {"notes": ["Relaxed Ag₈SiS₆: space group Pna2_1, 60 atoms in the primitive cell, 21.97 Å³ per atom, 5.46 g/cm³", "Neighbours: Ag1 has 3 S (2 at 2.53 and 1 at 2.71 Å) and 3 Ag (1 at 3.06, 1 at 3.21 and 1 at 3.31 Å). Ag2 has 4 S at 2.68 to 2.83 Å and 5 Ag at 3.06 to 3.34 Å [AgS₄ tetrahedron, angles 99 to 118°]. Ag3 has 4 S at 2.64 to 2.97 Å and 4 Ag at 3.00 to 3.34 Å. Ag4 has 2 S at 2.45 and 2.50 Å (162° apart) and 5 Ag at 3.02 to 3.34 Å. Ag5 has 3 S (1 at 2.56, 1 at 2.58 and 1 at 2.59 Å) and 2 Ag at 3.01 and 3.17 Å [AgS₃ trigonal plane]. Ag6 has 3 S (1 at 2.59, 1 at 2.61 and 1 at 2.73 Å) and 3 Ag (1 at 3.04, 1 at 3.25 and 1 at 3.31 Å). Ag7 has 3 S (1 at 2.58, 1 at 2.67 and 1 at 2.76 Å) and 4 Ag at 2.99 to 3.34 Å. Ag8 has 2 S at 2.45 and 2.47 Å (169° apart) and 4 Ag at 2.99 to 3.30 Å. Si has 4 S (2 at 2.16, 1 at 2.17 and 1 at 2.18 Å) [SiS₄ tetrahedron]. S1, S5 and S6 have 1 Si at 2.16 to 2.17 Å and 3 Ag at 2.47 to 2.76 Å. S2 has 5 Ag at 2.45 to 2.83 Å. S3 has 1 Si at 2.18 Å and 4 Ag at 2.50 to 2.97 Å. S4 has 6 Ag at 2.53 to 2.69 Å. The shortest Ag–Si distance is 3.63 Å.", "DFT ends in this structure both from the starting structure and from a learned potential's guess.", "Formation energy: −0.185 eV per atom, from fcc Ag (space group Fm-3m), Si (space group Fd-3m) and orthorhombic S₈ (space group Fddd).", "Magnetism: no moments survive from a start with parallel spins.", "Band gap (RPBE): 0.84 eV, direct, at Γ."]}, "run_times": {"this_calculation": ["The learned potential PET-MAD, first guess at the structure, which DFT may not use (60 atoms): 17 s on 4 vCPUs (Intel Xeon).", "RPBE single point, 5 runs (60 atoms): from 48 s (12 k-points, spin-polarised) to 69 s (32 k-points) on 16 vCPUs, summing to 4.6 min.", "RPBE relaxation, 2 runs (60 atoms): 97 s (12 k-points, 7 steps) and 2.9 min (16 k-points, 8 steps) on 16 vCPUs (AMD EPYC).", "RPBE single point with band energies, 2 runs (60 atoms, 16 k-points): 38 s (bands at 4 k-points) and 2.1 min (bands at 42 k-points) on 16 vCPUs.", "Together these used 3.2 vCPU-hours."]}}